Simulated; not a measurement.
{"material": "amorphous WO₃", "defect": "interstitial Cu", "method": "These results are calculated by density functional theory, in the hybrid HSE06 unless a key names another functional. The film is modelled by 6 periodic cells, with no surface, which were chosen from 7 for a low energy and a wide gap. First the learned potential PET-MAD-S 1.6 quenched them from the melt at about 70 K/ps, with springs to keep hot anions from pairing. r²SCAN then aged each by keeping whichever of over 100 local disturbances lowered it, and r²SCAN+rVV10 relaxed it to zero stress. Plain r²SCAN then relaxed its atoms once more. Each site is a random hollow of a cell. The film only relaxes about the defect, and isn't melted or annealed with it, so an impurity that was there during growth may be bonded otherwise. The search can move the defect by a bond or more, and to another place at each charge. Our plane-wave PAW DFT code relaxed each charge at fixed volume and spin, first in r²SCAN (500 eV) from distorted starts and from the neighbouring charges' structures, and then in HSE06 (450 eV) from the best of those, at Γ. Spin–orbit coupling and zero-point motion are left out. Charged cells have Kumagai and Oba's correction, and vertical levels that of Gake et al., both in our own code, with the film's dielectric constants from perturbation theory in r²SCAN, at Γ in one to three of its cells.", "known_error": "In our tests, mostly on vacancies, H and main-group guests in oxides and nitrides, a site's thermodynamic level in HSE06 moved by 0.05 eV in VASP at the same structures (root mean square), by 0.2 in a cell four times as large, and by 0.2 with 60% more starts, which moved a mean of six sites by 0.1. Most hardly moved, and a few by 1 eV or more. Those starts moved HSE06's vertical levels by 0.4 eV, and formation energies in both HSE06 and r²SCAN by 0.2, apart from two sites in Si₃N₄. Where we compared them, HSE06's gaps of such cells lay from about 1.5 eV under measured ones (SiO₂ and AlN) to about 1 over (Nb₂O₅), so whether a level near an edge is in a real film's gap isn't settled.", "check_against_measurements": "In HSE06, eleven vertical levels in amorphous oxides were 0.9 eV from measured absorption, photoemission and detrapping energies (root mean square), which misses our bar of 0.6, though an absorption also has the attraction that these leave out. The error in a change was 1.2 eV, against 2.1 for predicting none. HSE06's thermodynamic levels in two silicate glasses failed against redox potentials in melts: under 80% of pairs were in order, and changes were worse than predicting none. A melt compensates each charge and these cells don't, and the errors follow the defect's charge, by about 1 eV for each unit.", "definitions": "A level is the Fermi level at which two relaxed charges are equal in energy, whatever barrier lies between them. A vertical level keeps the atoms of its first charge, and has no attraction between electron and hole. Each method's edges are its own highest filled and lowest empty levels of the same cell with nothing added. They can be tail states, and they and the film's own traps can lie on the miscoordinated atoms that a fast quench leaves. U is the level at which a charge gains an electron less that at which it loses one. It is given only at sites where every carrier is on or beside the defect, and the spin on the Cu changes in both steps with no bond between anions made or broken, so its mean needn't be the difference of the mean levels. A carrier counts as spread if under about half of it lies in a sphere of 15 atoms' volume. So small a cell can't hold a shallow, hydrogen-like state. A state with no unpaired electron is spin-restricted. Each method has its own state of each charge, which is the lowest that it found, except that one with a spread carrier has to be 0.7 eV lower to count, and one with a carrier trapped elsewhere 0.5 eV. Charges that weren't tried can be lower, as the film itself can trap further carriers. A bond is any contact within 0.45 Å of the covalent radii's sum that no third atom bridges at over 80°. Formation energies have the Fermi level at the method's own valence edge, and exchange atoms with fcc Cu. They leave out what the glass itself gained, where undoing the defect shows a gain. If the Cu held all the change, its formal valence would be the charge. An atom's spin or share is that in its Voronoi cell.", "charges_tried": ["+3", "+2", "+1", "0", "−1"], "site": "2 of 6", "place_angstrom": [4.69, 5.13, 1.15], "the_host_cells_atoms_by_number_of_bonds_in_r2scan": {"O": {"1": 19, "2": 58, "3": 4}, "W": {"5": 15, "6": 12}}, "structure_before_relaxing_made_from_the_r2scan_host": {"lattice_angstrom": [[9.794, -2.125, -1.981], [-2.135, 13.825, -0.435], [-2.049, -0.356, 15.87]], "positions_angstrom": {"O1": [0.78, 3.39, 9.56], "O2": [3.49, 8.09, 4.12], "O3": [7.04, 2.74, 9.49], "O4": [1.78, 6.83, 13.03], "O5": [-0.27, 7.88, 4.5], "O6": [2.2, 2.24, 11.39], "O7": [0.36, 8.74, 12.01], "O8": [5.17, 2.15, 13.73], "O9": [0.74, 8.05, 9.53], "O10": [2.7, 1.98, 8.86], "O11": [0.16, 4.12, 12.23], "O12": [7.6, 4.04, 3.63], "O13": [1.6, 5.73, 10.34], "O14": [3.06, 12.86, 13.17], "O15": [6.7, 0.85, 7.59], "O16": [-3.79, 3.27, 6.78], "O17": [1.76, 8.35, 6.34], "O18": [1.14, 0.55, 2.62], "O19": [4.11, 7.85, 7.88], "O20": [4.82, 11.45, 7.98], "O21": [-0.67, 11.83, 12.25], "O22": [6.52, 8.84, 3.23], "O23": [2.65, 3.65, 4.34], "O24": [5.3, 9.58, 9.91], "O25": [6.31, 9.47, 0.43], "O26": [5.66, 7.58, 5.26], "O27": [7.62, 1.53, 2.69], "O28": [-0.51, 7.17, 7.31], "O29": [4.57, 9.78, -1.5], "O30": [6.61, 11.49, 11.21], "O31": [6.63, 1.05, 11.46], "O32": [2.16, 10.66, 11.9], "O33": [4.09, 12.03, 10.43], "O34": [2.71, 9.66, 9.32], "O35": [6.29, 10.6, 5.08], "O36": [6.04, -1.4, 5.83], "O37": [7.24, 10.96, 8.69], "O38": [0.91, 2.49, 6.71], "O39": [-0.95, 12.37, 6.04], "O40": [4.49, 6.76, 13.22], "O41": [4.12, 0.53, 11.91], "O42": [4.49, 6.75, 10.45], "O43": [-1.43, 12.28, 0.73], "O44": [1.27, 5.13, 7.83], "O45": [3.73, 10.32, 1.22], "O46": [3.11, 4.63, 12.0], "O47": [-1.84, 11.45, 8.54], "O48": [4.05, 9.77, 6.14], "O49": [-1.33, 9.64, 6.51], "O50": [4.67, 7.76, 1.75], "O51": [3.35, -2.22, 14.69], "O52": [6.8, 6.34, 3.0], "O53": [5.23, 2.81, 2.49], "O54": [-1.17, 12.67, 15.07], "O55": [3.34, 6.13, 5.99], "O56": [4.64, 10.45, 12.72], "O57": [8.07, -0.23, 9.7], "O58": [1.12, 7.19, -2.17], "O59": [-1.34, 3.92, 7.62], "O60": [4.84, 0.87, 9.53], "O61": [8.77, 12.58, -2.27], "O62": [6.22, 11.8, -0.82], "O63": [7.95, -0.48, 4.18], "O64": [2.14, -0.45, 10.26], "O65": [5.45, 3.62, 5.12], "O66": [0.21, 10.73, 9.99], "O67": [8.89, 9.77, 1.45], "O68": [9.02, -2.04, 2.27], "O69": [4.41, 5.65, 3.75], "O70": [6.64, -0.77, 1.62], "O71": [-0.5, 9.56, 14.3], "O72": [-0.48, 2.97, 0.3], "O73": [-2.44, 10.33, 10.89], "O74": [-2.66, 11.1, 14.05], "O75": [-1.06, 5.86, 9.65], "O76": [9.3, 0.35, 1.03], "O77": [1.97, 3.11, 1.66], "O78": [3.4, 3.76, 6.96], "O79": [1.06, 7.68, 15.47], "O80": [2.87, 8.23, 11.2], "O81": [6.25, 12.9, 6.28], "W82": [-1.37, 7.89, 5.78], "W83": [4.08, 8.39, 9.59], "W84": [7.8, 10.71, 0.57], "W85": [3.86, 4.46, 5.2], "W86": [0.3, 6.44, 8.84], "W87": [5.02, 11.34, 6.17], "W88": [3.14, 0.95, 10.46], "W89": [7.45, 0.43, 5.83], "W90": [0.37, 7.89, 13.74], "W91": [-0.54, 11.38, 13.96], "W92": [6.66, 1.11, 9.43], "W93": [7.64, 9.24, 4.65], "W94": [8.11, -0.36, 2.34], "W95": [3.12, 11.07, 13.69], "W96": [0.65, 2.07, 1.54], "W97": [-1.53, 11.64, 10.33], "W98": [1.44, 4.02, 11.14], "W99": [1.84, 3.31, 7.85], "W100": [6.46, 2.58, 3.63], "W101": [1.38, 9.58, 10.7], "W102": [4.5, 9.05, 0.44], "W103": [3.37, 8.0, 5.96], "W104": [5.62, 11.82, 9.71], "W105": [3.34, 6.47, 12.02], "W106": [5.26, 7.28, 3.53], "W107": [-3.26, 12.57, 14.91], "W108": [5.8, 0.74, 13.03], "Cu109": [4.69, 5.13, 1.15]}}, "gap_in_hse06_ev": 3.94, "gap_in_r2scan_ev": 2.89, "levels": [{"charges": "+3/+2", "above_valence_edge_in_hse06_ev": 0.7, "below_conduction_edge_in_hse06_ev": 3.24, "above_valence_edge_in_r2scan_ev": -0.17, "notes_on_hse06": ["Here a carrier lies mainly on the film's atoms beyond the defect's first neighbours at charge +3, in a trap that the film has anyway or that the defect made."]}, {"charges": "+2/+1", "above_valence_edge_in_hse06_ev": 2.34, "below_conduction_edge_in_hse06_ev": 1.6, "above_valence_edge_in_r2scan_ev": 1.5}, {"charges": "+1/0", "above_valence_edge_in_hse06_ev": 3.43, "below_conduction_edge_in_hse06_ev": 0.51, "above_valence_edge_in_r2scan_ev": 2.7, "notes_on_hse06": ["Here a carrier lies mainly on the film's atoms beyond the defect's first neighbours at charge 0, in a trap that the film has anyway or that the defect made."]}, {"charges": "0/−1", "above_valence_edge_in_hse06_ev": 3.61, "below_conduction_edge_in_hse06_ev": 0.33, "above_valence_edge_in_r2scan_ev": 2.87, "notes_on_hse06": ["Here a carrier lies mainly on the film's atoms beyond the defect's first neighbours at charge 0 and −1, in a trap that the film has anyway or that the defect made."]}], "vertical_levels": [{"from_charge": "+2", "to_charge": "+1", "above_valence_edge_in_hse06_ev": 3.22, "below_conduction_edge_in_hse06_ev": 0.72}, {"from_charge": "+1", "to_charge": "+2", "above_valence_edge_in_hse06_ev": 0.94, "below_conduction_edge_in_hse06_ev": 3.0}], "states_in_hse06": [{"charge": "+3", "unpaired_electrons": 2, "carriers": "some trapped elsewhere in the film", "lowest_of_the_charges_tried_at_fermi_levels": "below 0.70 eV", "formation_energy_in_r2scan_ev": -3.73, "correction_included_in_hse06_ev": 0.82, "bonds_of_the_added_Cu": "O at 1.81, O at 1.82, O at 1.89 Å", "atoms_with_most_spin": [{"atom": "O52", "spin": 0.81, "from_the_added_atom_angstrom": 4.7, "bonds": "W at 2.03, W at 2.05 Å"}, {"atom": "Cu109", "spin": 0.78}], "other_minima": [{"uncorrected_energy_over_this_in_hse06_ev": 0.56, "unpaired_electrons": 0, "carriers": "on or beside the defect"}, {"uncorrected_energy_over_this_in_hse06_ev": 0.81, "unpaired_electrons": 0, "carriers": "on or beside the defect"}], "unpaired_electrons_tried_in_either_method": [0, 2], "starts": {"HSE06": 3, "r²SCAN": 22}, "largest_force_ev_per_angstrom": 0.028, "relaxed_positions_of_atoms_that_moved_over_0.15_angstrom": {"O5": [-0.12, 7.91, 4.61], "O12": [7.57, 4.19, 3.67], "O16": [-3.95, 3.28, 6.7], "O17": [1.88, 8.23, 6.43], "O19": [4.22, 7.95, 7.87], "O20": [5.02, 11.36, 7.84], "O22": [6.64, 8.69, 3.18], "O23": [3.0, 3.71, 4.13], "O26": [5.68, 7.78, 5.27], "O28": [-0.36, 7.11, 7.32], "O33": [4.08, 11.96, 10.23], "O38": [0.73, 2.49, 6.79], "O48": [3.95, 9.87, 5.99], "O53": [5.29, 2.91, 2.7], "O55": [3.63, 6.12, 6.06], "O59": [-1.72, 4.09, 7.32], "O65": [5.62, 3.72, 5.36], "O69": [4.69, 5.66, 3.8], "O78": [3.27, 3.66, 6.82], "O81": [6.22, 12.97, 6.11], "W82": [-1.19, 7.9, 5.89], "W85": [4.03, 4.46, 5.33], "W89": [7.28, 0.45, 5.83], "W100": [6.66, 2.56, 3.76], "Cu109": [3.53, 3.15, 2.41]}}, {"charge": "+2", "unpaired_electrons": 1, "carriers": "on or beside the defect", "lowest_of_the_charges_tried_at_fermi_levels": "above 0.70 eV and below 2.34 eV", "formation_energy_in_r2scan_ev": -3.9, "correction_included_in_hse06_ev": 0.52, "bonds_of_the_added_Cu": "O at 1.81, O at 1.83, O at 1.89 Å", "atoms_with_most_spin": [{"atom": "Cu109", "spin": 0.78}], "other_minima": [{"uncorrected_energy_over_this_in_hse06_ev": 0.08, "unpaired_electrons": 1}], "unpaired_electrons_tried_in_either_method": [1], "starts": {"HSE06": 4, "r²SCAN": 13}, "largest_force_ev_per_angstrom": 0.023, "relaxed_positions_of_atoms_that_moved_over_0.15_angstrom": {"O16": [-3.95, 3.26, 6.73], "O17": [1.83, 8.2, 6.31], "O20": [4.96, 11.37, 7.89], "O23": [2.98, 3.59, 4.16], "O38": [0.74, 2.5, 6.76], "O48": [3.94, 9.85, 6.0], "O53": [5.32, 2.9, 2.71], "O55": [3.59, 6.11, 6.08], "O59": [-1.71, 4.03, 7.34], "O65": [5.61, 3.72, 5.36], "O69": [4.57, 5.63, 3.82], "O78": [3.25, 3.69, 6.84], "W85": [4.03, 4.46, 5.29], "W89": [7.26, 0.42, 5.87], "W100": [6.69, 2.52, 3.77], "Cu109": [3.54, 3.09, 2.43]}}, {"charge": "+1", "unpaired_electrons": 0, "carriers": "on or beside the defect", "lowest_of_the_charges_tried_at_fermi_levels": "above 2.34 eV and below 3.43 eV", "formation_energy_in_r2scan_ev": -2.4, "correction_included_in_hse06_ev": 0.21, "bonds_of_the_added_Cu": "O at 1.82, O at 1.82 Å", "unpaired_electrons_tried_in_either_method": [0, 2], "starts": {"HSE06": 1, "r²SCAN": 13}, "largest_force_ev_per_angstrom": 0.04, "relaxed_positions_of_atoms_that_moved_over_0.15_angstrom": {"O12": [7.71, 4.04, 3.77], "O17": [1.78, 8.42, 6.2], "O23": [2.79, 3.62, 4.25], "O53": [5.36, 2.94, 2.48], "O77": [1.85, 3.17, 1.53], "Cu109": [3.62, 3.15, 2.0]}}, {"charge": "0", "unpaired_electrons": 1, "carriers": "some trapped elsewhere in the film", "lowest_of_the_charges_tried_at_fermi_levels": "above 3.43 eV and below 3.61 eV", "formation_energy_in_r2scan_ev": 0.3, "bonds_of_the_added_Cu": "O at 1.83, O at 1.84, O at 2.34 Å", "atoms_with_most_spin": [{"atom": "W92", "spin": 0.58, "from_the_added_atom_angstrom": 8.0, "bonds": "O at 1.67, O at 1.91, O at 1.98, O at 1.99, O at 2.00 Å"}], "other_minima": [{"uncorrected_energy_over_this_in_hse06_ev": 0.06, "unpaired_electrons": 1}], "unpaired_electrons_tried_in_either_method": [1], "starts": {"HSE06": 3, "r²SCAN": 16}, "largest_force_ev_per_angstrom": 0.037, "relaxed_positions_of_atoms_that_moved_over_0.15_angstrom": {"O16": [-3.95, 3.23, 6.68], "O20": [4.96, 11.38, 7.9], "O23": [2.86, 3.64, 4.27], "O53": [5.36, 2.93, 2.61], "O59": [-1.71, 4.03, 7.4], "O65": [5.53, 3.65, 5.24], "O77": [1.86, 3.17, 1.57], "W89": [7.22, 0.45, 5.89], "W100": [6.62, 2.54, 3.74], "Cu109": [3.62, 3.14, 2.11]}}, {"charge": "−1", "unpaired_electrons": 2, "carriers": "some trapped elsewhere in the film", "lowest_of_the_charges_tried_at_fermi_levels": "above 3.61 eV", "formation_energy_in_r2scan_ev": 3.17, "correction_included_in_hse06_ev": -0.1, "bonds_of_the_added_Cu": "O at 1.82, O at 1.83, O at 2.36 Å", "atoms_with_most_spin": [{"atom": "W92", "spin": 0.6, "from_the_added_atom_angstrom": 8.0, "bonds": "O at 1.67, O at 1.91, O at 1.98, O at 1.99, O at 2.01 Å"}, {"atom": "W107", "spin": 0.59, "from_the_added_atom_angstrom": 5.6, "bonds": "O at 1.78, O at 1.91, O at 1.95, O at 1.96, O at 2.00, O at 2.13 Å"}], "unpaired_electrons_tried_in_either_method": [0, 2], "starts": {"HSE06": 2, "r²SCAN": 14}, "largest_force_ev_per_angstrom": 0.034, "relaxed_positions_of_atoms_that_moved_over_0.15_angstrom": {"O16": [-3.96, 3.24, 6.67], "O23": [2.86, 3.65, 4.27], "O53": [5.36, 2.93, 2.6], "O59": [-1.72, 4.05, 7.38], "O65": [5.54, 3.67, 5.24], "O77": [1.87, 3.15, 1.55], "W89": [7.23, 0.46, 5.87], "W100": [6.62, 2.54, 3.72], "Cu109": [3.62, 3.12, 2.09]}}]}